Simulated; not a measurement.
{"formula": "Cu3VSeS3", "space_group": "R3m", "property": "band gap", "method": {"name": "HSE06, without phonons or spin–orbit coupling, but for the values that name the coupling", "program": "dft", "known_error": "In our tests on nine compounds of Cu with an early transition metal, HSE06 was usually too wide, by 0.3 eV on average, and in two such oxides of Ag it was within 0.25."}, "notes": ["HSE06's band edges were sought on its k-mesh, at points where the ground state's bands lie at or near their edges, and where its own levels pointed to a narrower gap. So a place that symmetry doesn't fix is usually taken from those bands, and is only rough.", "Coordinates of k are in the reciprocal axes of the conventional cell."], "values": {"band_gap_eV": 1.91, "gap_type": "indirect", "valence_top_at": "zone-boundary point k = (0, 1, 0.5)", "conduction_bottom_at": "zone-boundary point k = (0.5, 0, 0.5)", "least_direct_gap_eV": 2.28, "least_direct_gap_at": "near k = (0.35, 0.65, 0.16)", "band_gap_with_spin_orbit_eV": 1.9}, "structure": {"cell": {"a": 7.747, "c": 9.223}, "sites": [["Cu", "9b", 0.1639, 0.8361, 0], ["V", "3a", 0, 0, 0.169], ["Se", "3a", 0, 0, 0.4227], ["S", "9b", 0.1788, 0.8212, 0.7544]], "relaxed_in": "r²SCAN", "starting_structure": "a guess, made by putting other elements into another crystal's structure, and relaxing or resizing it with learned potentials"}, "ground_state": {"method": "r²SCAN", "program": "dft", "energy_above_hull_meV_per_atom": 0, "band_gap_eV": 1.11, "magnetic_order": "none"}, "notes_on_the_results": {"notes": ["The gap with spin–orbit coupling is HSE06's, less the 0.01 eV that the coupling takes from the gap in r²SCAN on this structure."]}, "run_times": {"this_property": ["HSE06 single point with band energies (8 atoms, 108 k-points, bands at 4 k-points): 37 s on 16 vCPUs (AMD EPYC).", "r²SCAN+SOC single point with band energies (8 atoms, 54 k-points, with a search for the band edges over many further k-points): 19 s on 16 vCPUs (AMD EPYC).", "Together these used 15 vCPU-minutes.", "Of these, the runs added for a study of the band edges with spin–orbit coupling (methods run: r²SCAN+SOC) used 5.1 vCPU-minutes.", "A calculation may also rest on runs that weren't added for it."]}}